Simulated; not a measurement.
{"step": "Mo(C6H6)2* → Mo(C6H6)* + C6H6*", "abbreviations": {"C6H6": "benzene, C6H6"}, "face": "Mo(110)", "about": "Part of a network of reactions for the thermal atomic layer deposition of Mo on itself. The slab was cut from the crystal at rev-vdW-DF2's lattice (a = 3.149 Å), and is 6.7 Å thick, with its lowest 50% of atoms held. In rev-vdW-DF2's tests of this slab with Cl, CO and an adatom, a finer k-mesh than the energies' moved an energy of adsorption by up to 0.03 eV (1.5%), a wider cell (where the site was the same) by 0.02 eV (0.8%), and more held layers by 0.02 eV (0.9%), where the percentages are of those energies' mean size. ", "method": "Plane-wave PAW DFT in our DFT code. rev-vdW-DF2 made the structures and vibrations, from starts that learned potentials proposed, and r²SCAN+rVV10, optB88-vdW and RPBE are single points on those structures. optB88-vdW is close kin to rev-vdW-DF2, so their agreement shows little, and RPBE has no dispersion, so it binds large fragments too weakly. A star marks what is adsorbed. Each fragment is alone in its cell on a clean face, where a film that grows is crowded and rough. Energies are electronic, with no zero-point energy unless they say so. The slab is Mo100, with its lowest 50 atoms held, in a cell of 1.75 nm² by 27.5 Å, with a dipole correction. Its k-mesh is 2×2 shifted for structures and 3×3 for energies, which are extrapolated from a Gaussian smearing of 0.2 eV. Each energy had a search for lower electronic states. rev-vdW-DF2's also tested for a magnet, and the other methods have spin only where it found one. Wavenumbers are with the slab held still, so by the reduced mass the stretch of a bond to one of its atoms is too low, by up to about half where that atom is much the lighter. Reactants and products are each at their lowest found, and apart, from runs that aren't among those timed here. For a metal complex that any cycle doses, a whole silane, H2, O2, O3 and N2O, that is only among the forms in which it lands from the gas. Free molecules and solids were relaxed in rev-vdW-DF2 too, in cells and meshes of their own, and each method has one cutoff for them and the slab. Atoms count as bonded within 1.22 times the sum of their covalent radii plus 0.1 Å, and hollows of different stacking aren't told apart.", "search": "The learned potential PET-MAD began 64 scans, and refined the lowest. Another learned potential climbed from 32 copies of the lowest tops. DFT tried 4 of the lowest paths, and a lower one may exist. Moves between sites and conformers are taken to be faster than the step. One calculator jumped between all these structures, which is the likely cause of any warning on its trajectory's energy.", "known_errors": ["Against 15 barriers of small molecules on Ru, Rh, Ir and NiAl, derived from measurements (three are those of functionals that match molecular beams, one of them RPBE), the mean absolute error was 0.41 eV (46% of the mean size) in rev-vdW-DF2, 0.50 (55%) in r²SCAN+rVV10, 0.35 (39%) in optB88-vdW and 0.16 (18%) in RPBE. On average rev-vdW-DF2 put the 7 from the gas 0.56 eV (77%) too low, the 5 splittings on the surface 0.29 eV (31%) too low and the 3 recombinations 0.28 eV (22%) too high. In rev-vdW-DF2, 29 differences between them of over 0.2 eV (0.87 on average) were 58% off, and 86% had the right sign. So rev-vdW-DF2 missed our pass mark (0.2 eV and 25%, with differences under 50% off and 85% right in sign). RPBE met it. Trends between faces are barely tested. No measured case had a halogen, a precursor or a large ligand, or was on Mo or a silicide.", "In all 26 whole reactions that were checked against tabulated enthalpies (of metal halides, carbonyls and RuO₄), all four methods put the way from the gaseous precursor to the film too far uphill, by a mean 1.6 to 1.9 eV a molecule (47% to 57% of the mean size). Their spread doesn't show this error, and how it's shared among the steps is unknown.", "A random 162 steps were searched again on PET-MAD alone, about three times as hard and from another seed. In rev-vdW-DF2 its top was over 0.1 eV lower (about 14% of a typical barrier) in 24, and that much higher in 11. Only 10 of the lower ones were converged saddles that lead to the products, and those were at most 0.5 eV lower.", "As a test of the program alone, VASP made r²SCAN+rVV10 single points on the same structures for 1099 steps of smaller fragments without spin. Its barriers differed from our DFT code's by a mean 0.004 eV (0.6% of their mean size), and by at most 0.03."], "outcome": "On the lowest proposed path DFT couldn't converge this step's saddle, so the barrier is only an estimate, which may be too high or too low. The top is no stationary point: DFT relaxed it with its reacting coordinates held where PET-MAD's path was highest, and with springs on any other bond within the adsorbate that was about to part. ", "reaction_energy_eV": {"rev-vdW-DF2": -3.4, "r²SCAN+rVV10": -3.64, "optB88-vdW": -3.3, "RPBE": -2.46, "range": "1.18 eV, 37% of their mean size (0.34 eV without RPBE)", "signs": "agree"}, "in_rev-vdW-DF2": {"apart": {"Mo(C6H6)2*": "C to 3 Mo; C to 1 Mo (×5)", "Mo(C6H6)*": "Mo to 4 Mo; C to 1 Mo (×3); C to 3 Mo; C to 2 Mo (×2)", "C6H6*": "C to 2 Mo (×2); C to 1 Mo (×3); C to 3 Mo"}, "at_the_top": {"bonds_to_the_slab_Å": {"C14–Mo(s)": [2.64], "C16–Mo(s)": [2.27], "C18–Mo(s)": [2.42, 2.57, 2.59], "C20–Mo(s)": [2.26], "C22–Mo(s)": [2.65], "C24–Mo(s)": [2.37]}, "own_bonds_Å": {"Mo1–C2": 2.27, "Mo1–C4": 2.26, "C2–C4": 1.43, "Mo1–C6": 2.27, "C4–C6": 1.43, "Mo1–C8": 2.28, "C6–C8": 1.42, "Mo1–C10": 2.24, "C8–C10": 1.43, "Mo1–C12": 2.25, "C2–C12": 1.42, "C10–C12": 1.43, "Mo1–C14": 2.36, "Mo1–C16": 2.23, "C14–C16": 1.45, "Mo1–C18": 2.43, "C16–C18": 1.49, "Mo1–C20": 2.23, "C18–C20": 1.49, "Mo1–C22": 2.36, "C20–C22": 1.45, "Mo1–C24": 2.35, "C14–C24": 1.46, "C22–C24": 1.46}, "bader_charge_e": -0.58, "bader_charges_e": {"Mo1": 1.12, "C2": -0.11, "C4": -0.13, "C6": -0.12, "C8": -0.11, "C10": -0.13, "C12": -0.12, "C14": -0.21, "C16": -0.32, "C18": -0.32, "C20": -0.31, "C22": -0.21, "C24": -0.27}, "work_function_eV": {"clean": 4.84, "with_it": 3.93}, "d_band_centre_of_the_bonded_atoms_when_clean_eV": -0.2, "largest_move_of_a_slab_atom_Å": 0.16, "wavenumbers_cm-1": "35 42 44 84 89 109 123 172 183 234 246 285 333 357 370 390 395 432 473 519 541 549 591 593 598 657 667 678 772 806 816 823 829 834 840 862 874 895 899 904 957 978 987 991 999 1011 1055 1082 1104 1117 1124 1192 1250 1303 1305 1310 1342 1353 1374 1409 1412 1431 1452 2671 3024 3026 3029 3030 3073 3074 3083 3087 3093 3097 3102", "structure_Å": "Mo1 0.00 0.00 4.08; C2 -0.78 1.55 5.54; H3 -1.11 2.56 5.29; C4 0.59 1.29 5.84; H5 1.30 2.11 5.86; C6 1.01 -0.05 6.12; H7 2.05 -0.25 6.35; C8 0.07 -1.12 6.07; H9 0.41 -2.14 6.25; C10 -1.28 -0.87 5.71; H11 -1.99 -1.69 5.62; C12 -1.71 0.48 5.47; H13 -2.75 0.67 5.17; C14 1.56 0.47 2.37; H15 2.52 0.92 2.63; C16 0.37 1.30 2.30; H17 0.41 2.37 2.52; C18 -0.92 0.64 1.92; H19 -1.83 1.27 2.14; C20 -1.08 -0.79 2.30; H21 -2.06 -1.21 2.52; C22 0.12 -1.61 2.37; H23 0.03 -2.67 2.63; C24 1.43 -0.98 2.49; H25 2.29 -1.58 2.81; Mo(s) 0.71 1.42 0.06; Mo(s) -1.09 -1.12 0.06; Mo(s) -2.09 1.49 -0.01; Mo(s) 1.68 -1.17 0.14"}}, "notes": ["Mo(C6H6)2* is taken as it lands from the gas, with no full bond from its Mo to the slab. A form with one may be much lower, and may be the one in which it lands on another face.", "Whatever has over nine atoms other than H is in a wider cell than the rest. Each energy is taken against its own cell's clean slab."], "notes_on_the_results": {"doubts": ["Mo(C6H6)* has a ring that lies on the slab, and holds its Mo by only one carbon, so it's well on the way to splitting."]}, "run_times": ["a search for a fragment's poses with the learned potential PET-MAD (125 atoms): 539 s on 16 vCPUs (AMD EPYC).", "a search for a step's saddles with the learned potential PET-MAD (125 atoms): 6,172 s on 16 vCPUs (AMD EPYC).", "rev-vdW-DF2 search for a saddle and its ends in our DFT code, with the learned potential PET-MAD choosing the steps (125 atoms): 37,460 s on 16 vCPUs (AMD EPYC).", "rev-vdW-DF2 relaxation of a slab in our DFT code (100 atoms): 112 s on 16 vCPUs (AMD EPYC).", "rev-vdW-DF2 single point on a slab in our DFT code, with a search for lower electronic states, 2 runs (100 atoms): 46 to 698 s each on 16 vCPUs (AMD EPYC).", "r²SCAN+rVV10 single point on a slab in our DFT code, with a search for lower electronic states, 2 runs (100 to 125 atoms): 342 to 687 s each on 16 vCPUs (AMD EPYC).", "optB88-vdW single point on a slab in our DFT code, with a search for lower electronic states, 2 runs (100 to 125 atoms): 82 to 182 s each on 16 vCPUs (AMD EPYC).", "RPBE single point on a slab in our DFT code, with a search for lower electronic states, 2 runs (100 to 125 atoms): 78 to 155 s each on 16 vCPUs (AMD EPYC).", "searches for saddles and their ends with a learned potential, and not DFT (125 atoms): 27 s on one shared H100.", "rev-vdW-DF2 single point on a slab in our DFT code, with a search for lower electronic states (125 atoms): 336 s on 32 vCPUs (Intel Xeon).", "a run of our DFT code that needed more memory, 5 runs (125 atoms): 690 to 1,986 s each on 16 vCPUs (AMD EPYC).", "rev-vdW-DF2 force constants of an adsorbate by finite differences in our DFT code, 5 runs (125 atoms): 1,883 to 2,980 s each on 32 vCPUs (AMD EPYC, Intel Xeon)."]}